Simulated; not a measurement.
{"formula": "Ba7SrTi8O24", "space_group": "I4mm", "property": "core-level binding energy in X-ray photoemission", "of": {"line": "Ti 2p3/2"}, "method": {"name": "HSE06 without the valence electrons' spin–orbit coupling, with a core electron taken out of one atom in a supercell of 80 atoms, and the valence electrons relaxed (ΔSCF)", "program": "dft", "known_error": "In our tests without moments, this calculation in HSE06 missed 25 measured lines of B to Ti by 0.45 eV on average, mostly on the low side."}, "notes": ["The hole leaves the supercell charged. The DFT code adds 0.37 eV for its periodic images, with the electrons' permittivity of 5.0 to 5.7 that it gives in r²SCAN.", "Counted from the valence band's top, an energy tells as much of that top as of the atom's charge, and a spectrum that is counted from the Fermi level would lie higher.", "The sites of Ti are numbered as the structure lists them, and a value without a site is the mean over its atoms.", "The energies are the calculation's own, with no measured line to set their scale. In the supercell, the DFT code's search for a lower state of the electrons was off. Satellites, vibrations and surfaces are left out.", "The remaining notes are on the crystal's structure and ground state.", "The gap in r²SCAN is typically 20 to 30% too narrow, by our tests."], "values": {"binding_energy_from_the_valence_band_top_eV": 455.54, "binding_energy_from_the_valence_band_top_by_site_eV": {"Ti1": 455.55, "Ti2": 455.54}, "counted_from": "the valence band's top"}, "structure": {"cell": {"a": 7.928, "c": 16.353}, "sites": [["Ba", "2a", 0, 0, 0], ["Ba", "2a", 0, 0, 0.2486], ["Ba", "2a", 0, 0, 0.4981], ["Ba", "4b", 0, 0.5, 0.2488], ["Ba", "4b", 0, 0.5, 0.499], ["Sr", "2a", 0, 0, 0.7528], ["Ti", "8c", 0.2482, 0.2482, 0.6292], ["Ti", "8c", 0.2489, 0.2489, 0.8774], ["O", "8c", 0.2455, 0.2455, 0.7406], ["O", "8c", 0.2494, 0.2494, 0.9894], ["O", "8d", 0.2466, 0, 0.8671], ["O", "8d", 0.2481, 0, 0.6189], ["O", "8d", 0.251, 0, 0.1201], ["O", "8d", 0.2511, 0, 0.3679]], "relaxed_in": "r²SCAN", "starting_structure": "an ordered model of a disordered alloy, made by putting other elements into a structure from the Materials Project or the Crystallography Open Database and relaxing it with the learned potential PET-OMat"}, "ground_state": {"method": "r²SCAN", "program": "dft", "energy_above_hull_meV_per_atom": 4, "magnetic_order": "none"}, "notes_on_the_results": {"notes": ["The same calculation in plain r²SCAN gives a mean of 458.30 eV. Part of that difference is the core's own, and alike in all of the element's crystals."]}, "run_times": {"this_property": ["HSE06 single point (40 atoms, 12 k-points): 63 s on 16 vCPUs (AMD EPYC).", "r²SCAN DFPT permittivity and Born charges with their ground state (40 atoms, 36 k-points, further k-points of its own for the field's response): 67 s on 16 vCPUs (AMD EPYC).", "pydefect, image-charge correction: 2 s on 4 vCPUs (AMD EPYC).", "HSE06 ΔSCF core-level binding energy from a ground state and a spin-polarised core-hole run, 2 runs (80 atoms, 6 k-points): 28 to 33 min each on 32 vCPUs (AMD EPYC).", "r²SCAN single point (40 atoms, 12 k-points): 39 s on 4 vCPUs (AMD EPYC).", "r²SCAN ΔSCF core-level binding energy from a ground state and a spin-polarised core-hole run, 2 runs (80 atoms, 6 k-points): 2.4 to 2.5 min each on 16 vCPUs (AMD EPYC).", "Together these used 35 vCPU-hours."]}}